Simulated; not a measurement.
{"formula": "VOBr2", "space_group": "Immm", "property": "one free layer's structure and bands, and the energy to peel it off the crystal", "method": {"name": "r²SCAN+U+rVV10 (U = 1 eV on V), with HSE06 for the gap that is marked so", "program": "dft", "known_error": "Layers with moments or a Hubbard U are all but untested against measurement, and in our tests of r²SCAN+rVV10 on others its exfoliation energies lay within the wide scatter of measurements for three crystals and 35% under the one measurement for a fourth, the gaps of 11 monolayers were on average a fifth narrower than tunnelling spectra give on a substrate (which itself narrows them), and the ionisation energies of three dichalcogenides were within 0.15 eV of the usual values on a substrate, so that with the narrow gaps their affinities came out 0.4 to 0.6 eV too large, while wide-gap BN's ionisation energy was 1.5 eV too small. Those tests were all without HSE06."}, "notes": ["X lies along the layer's a, and Y along its b.", "The layer's gap and levels depend on the Hubbard U, and on the program: in our tests on three such layers, two programs' gaps differed by 0.03 to 0.5 eV.", "The layer's values leave out spin–orbit coupling.", "The free layer keeps the order of spins that it has within the crystal, and no other was tried.", "The shortest contact between the crystal's layers is Br–Br.", "The layer was relaxed with about 14 Å of vacuum between its images, keeping its symmetry, and wasn't tested for distortions or unstable vibrations. Its cell is converged to about 0.3% by its stress, with any steps made between relaxations in fixed cells.", "The space group and the ground state are the bulk crystal's, as are the sizes of the errors in the later notes, though their warnings about the method hold for the layer too.", "The remaining notes are on the crystal's structure and ground state.", "A real form can lie above another if it is made at high pressure or temperature. DFT can also misrank two forms, as r²SCAN puts rutile above anatase, and hcp Co above bcc.", "In our tests on five chlorides and bromides, the gap in r²SCAN with a U was up to 1.5 eV too narrow.", "r²SCAN+U+rVV10 can choose the wrong magnetic order, or give one to a crystal that really has none.", "A U can give moments to a compound with one d electron that really has none, as it does the metal SrVO₃, and VO₂, whose ions really pair."], "caution": "Some of these results are doubtful; see the notes after them.", "values": {"exfoliation_energy_meV_per_Å2": 16.3, "exfoliation_energy_meV_per_atom": 53, "layer_band_gap_eV": 0.35, "layer_gap_is_direct": true, "layer_valence_top_at": "Y", "layer_conduction_bottom_at": "Y", "layer_band_gap_hse06_eV": 1.03, "layer_ionisation_energy_eV": 6.79, "layer_electron_affinity_eV": 6.44, "layer_magnetic_order": "ferromagnetic", "layer_net_moment_μB_per_formula_unit": 1.0, "layer_thickness_between_outermost_nuclei_Å": 3.57, "layer_strain_when_freed_percent": {"least": -0.3, "greatest": 0.0}, "layer_spacing_in_the_crystal_Å": 6.37, "shortest_contact_between_layers_Å": 3.81}, "structure": {"free_layer": {"layer_group_in_its_standard_setting": "pmmm", "cell": {"a": 3.586, "b": 3.639, "gamma": 90.0}, "columns": ["element", "x", "y", "height_Å", "moment_within_its_sphere_μB"], "atoms": [["V", 0.0, 0.0, 0.0, 0.86], ["O", 0.5, 0.0, 0.0, -0.14], ["Br", 0.0, 0.5, -1.783, -0.04], ["Br", 0.0, 0.5, 1.783, -0.04]], "relaxed_in": "r²SCAN+U+rVV10 (U = 1 eV on V)"}, "bulk_crystal": {"cell": {"a": 3.587, "b": 3.651, "c": 12.743}, "sites": [["V", "2a", 0, 0, 0], ["O", "2b", 0, 0.5, 0.5], ["Br", "4j", 0.5, 0, 0.3606]], "relaxed_in": "r²SCAN+U+rVV10 (U = 1 eV on V)", "starting_structure": "a calculated one from the Materials Project"}}, "ground_state": {"method": "r²SCAN+U+rVV10", "program": "dft", "energy_above_hull_meV_per_atom": 26, "magnetic_order": "ferromagnetic", "kind_of_order_is_decided_in_this_method": false}, "notes_on_the_results": {"notes": ["Where the edges lie is less sure than the gap, since other valleys may come close.", "In HSE06, by the DFT code, at the same positions and without spin–orbit coupling, the layer's gap is 1.03 eV. The crystal's gap in HSE06 is 1.08 eV.", "Its electrons with a Hubbard U keep the orbitals that they fill in the crystal.", "The remaining notes are on the crystal's structure and ground state.", "The crystal lies 26 meV per atom above another structure of this formula, one built by analogy with a form of NbOBr₂, in space group Imm2.", "The magnetic order is undecided, since the lowest states are too close to rank with confidence."]}, "run_times": {"this_property": ["r²SCAN+U+rVV10 single point, 5 runs (4 atoms, spin-polarised): from 18 s (81 k-points, cell with vacuum) to 25 s (486 k-points) on 4 vCPUs (AMD EPYC), summing to 1.8 min.", "r²SCAN+U+rVV10 relaxation in a fixed cell, 4 runs (4 atoms, 81 k-points, spin-polarised, cell with vacuum, 3 steps): 26 to 29 s each on 4 vCPUs (AMD EPYC), summing to 1.8 min.", "r²SCAN+U+rVV10 single point with band energies (4 atoms, 81 k-points, bands at 130 k-points, spin-polarised, cell with vacuum): 24 s on 16 vCPUs (AMD EPYC).", "r²SCAN+U+rVV10 single point with band energies, 2 runs (4 atoms, 81 k-points, spin-polarised, cell with vacuum): 24 s (bands at 10 k-points) and 30 s (bands at 33 k-points) on 4 vCPUs (AMD EPYC).", "HSE06 single point with band energies, 2 runs (4 atoms, bands at 4 k-points, spin-polarised): 18 s (30 k-points) and 21 s (128 k-points) on 16 vCPUs (AMD EPYC).", "Together these used 35 vCPU-minutes."]}}